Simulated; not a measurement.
{"formula": "Sc8Al2Sn", "space_group": "C2/m", "property": "orbital make-up of the electronic states", "method": {"name": "r²SCAN, with Löwdin's projections of the states", "program": "our DFT code", "known_error": "In our tests on 61 crystals, our DFT code and VASP agreed within 0.05 eV on a centre and 1 point on a share nine times in ten, but another choice of orbitals often changes a share by 10 to 60% of itself, and typically moves a centre by 0.1 eV, or by 0.3 for an early metal's d and 0.7 for a metal's p."}, "notes": ["Our DFT code projects the states on free atoms' orbitals, made orthogonal by Löwdin's method, and our own script averages over energy, so counts and shares are approximate.", "A shell's centre is the mean energy of the middle 80% of its filled states, over all its element's atoms, and its marks are the means around their 10% and 90% points. Its count includes its share of the bonds, so a formally empty shell has one too.", "Energies are from the Fermi level, and states are counted down to −17 eV. A shell may have gaps between its marks, so its centre is a mean and needn't be a level. Weight in a distant band can pull a mark far out, and the centre too.", "Densities of states are of both spins, and are converged to about 5%, except beside narrow peaks and in dips. Those at the Fermi level are averaged over about 0.1 eV, so beside a steep edge they take in its tail.", "The rest of the states lies in shells that aren't named, such as most elements' outer s, or in no orbital, as between the atoms. Most metals' empty p shells aren't projected on, so their neighbours' counts and shares take in part of that weight.", "The d shell of Sc is wide enough to take in part of the neighbours' states, so its weight in the filled states and at the Fermi level can be too high.", "These states are calculated without spin–orbit coupling, which would split Sn 5p."], "caution": "The crystal's structure or ground state is in some doubt; see the notes after the results.", "values": {"filled_shells": {"Sc 3d": {"electrons_per_atom": 1.9, "centre_eV": -1.21, "lower_mark_eV": -3.3, "upper_mark_eV": -0.2}, "Al 3p": {"electrons_per_atom": 2.7, "centre_eV": -2.18, "lower_mark_eV": -4.4, "upper_mark_eV": -0.7}, "Sn 5s": {"electrons_per_atom": 1.4, "centre_eV": -7.89, "lower_mark_eV": -8.4, "upper_mark_eV": -5.1}, "Sn 5p": {"electrons_per_atom": 3.4, "centre_eV": -2.63, "lower_mark_eV": -4.0, "upper_mark_eV": -1.1}}, "states_at_the_fermi_level_per_eV_per_atom": 0.6, "mean_states_per_eV_per_atom_in_ranges_from_the_fermi_level": {"−1.5 to 0 eV": 0.86, "−0.3 to 0 eV": 0.74, "0 to 0.3 eV": 0.88, "0 to 1.5 eV": 1.26}, "shares_at_the_fermi_level_percent": {"Sc 3d": 82, "Al 3p": 6, "Sn 5p": 2, "the rest": 10}, "states_at_the_fermi_level_per_eV_per_atom_of_its_element": {"Sc 3d": 0.68, "Al 3p": 0.19, "Sn 5s": 0.011, "Sn 5p": 0.11}}, "structure": {"cell": {"a": 15.039, "b": 4.796, "c": 7.707, "beta": 118.36}, "sites": [["Sc", "4i", 0.0982, 0, 0.4595], ["Sc", "4i", 0.1842, 0, 0.9439], ["Sc", "4i", 0.3514, 0, 0.7999], ["Sc", "4i", 0.4417, 0, 0.2785], ["Al", "4i", 0.2798, 0, 0.3749], ["Sn", "2a", 0, 0, 0]], "relaxed_in": "r²SCAN", "starting_structure": "a calculated one from the Alexandria database"}, "ground_state": {"method": "r²SCAN", "program": "our DFT code", "energy_above_hull_meV_per_atom": 69, "magnetic_order": "antiferromagnetic", "kind_of_order_is_decided_in_this_method": false}, "notes_on_the_results": {"notes": ["Within 1.5 eV of the Fermi level the density of states, per eV and atom and averaged over about 0.1 eV, is highest (1.72) at the upper end of that range. Within 1.5 eV of the Fermi level it is lowest (0.60) at −0.05 eV.", "The remaining notes are on the crystal's structure and ground state.", "The magnetic order is undecided, since the lowest states are too close to rank with confidence. DFT often gives a metal weak moments that the real one lacks, so this one's may not be real."]}, "run_times": {"this_property": ["Our DFT code, r²SCAN single point with density of states (22 atoms, 8×8×8 k-mesh, 15×15×15 k-mesh for the density of states, spin-polarised): 19 min on 16 vCPUs (AMD EPYC)."]}}